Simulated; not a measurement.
{"formula": "La6CoRuSn2", "space_group": "I4/mmm", "property": "orbital make-up of the electronic states", "method": {"name": "r²SCAN, with Löwdin's projections of the states", "program": "our DFT code", "known_error": "In our tests on 61 crystals, our DFT code and VASP agreed within 0.05 eV on a centre and 1 point on a share nine times in ten, but another choice of orbitals often changes a share by 10 to 60% of itself, and typically moves a centre by 0.1 eV, or by 0.3 for an early metal's d and 0.7 for a metal's p."}, "notes": ["Our DFT code projects the states on free atoms' orbitals, made orthogonal by Löwdin's method, and our own script averages over energy, so counts and shares are approximate.", "A shell's centre is the mean energy of the middle 80% of its filled states, over all its element's atoms, and its marks are the means around their 10% and 90% points. Its count includes its share of the bonds, so a formally empty shell has one too.", "Energies are from the Fermi level, and states are counted down to −12 eV, or −17 for La 5d, Sn 5s and Sn 5p. A shell may have gaps between its marks, so its centre is a mean and needn't be a level. Weight in a distant band can pull a mark far out, and the centre too.", "Densities of states are of both spins, and are converged to about 5%, except beside narrow peaks and in dips. Those at the Fermi level are averaged over about 0.1 eV, so beside a steep edge they take in its tail.", "The rest of the states lies in shells that aren't named, such as most elements' outer s, or in no orbital, as between the atoms. Most metals' empty p shells aren't projected on, so their neighbours' counts and shares take in part of that weight.", "The d shell of La is wide enough to take in part of the neighbours' states, so its weight in the filled states and at the Fermi level can be too high.", "The f shell of La is empty in the free atom, so its count is mixed in from other states, and its weight in the filled states and at the Fermi level depends much on the projection.", "These states are calculated without spin–orbit coupling, which would split Sn 5p.", "The remaining notes are on the crystal's structure and ground state.", "r²SCAN puts the magnetic metals Cr, Fe and Co too low in energy beside many of their compounds, so one that has been made can seem unstable, most of all where that element is among its competing phases."], "structure": {"cell": {"a": 7.595, "c": 10.631}, "sites": [["La", "4e", 0, 0, 0.2432], ["La", "8h", 0.2481, 0.2481, 0], ["Co", "2a", 0, 0, 0], ["Ru", "2b", 0, 0, 0.5], ["Sn", "4d", 0, 0.5, 0.25]], "relaxed_in": "r²SCAN", "starting_structure": "a calculated one from the Alexandria database"}, "values": {"filled_shells": {"La 5d": {"electrons_per_atom": 2.1, "centre_eV": -2.06, "lower_mark_eV": -4.0, "upper_mark_eV": -0.4}, "La 4f": {"electrons_per_atom": 0.2, "centre_eV": -1.7, "lower_mark_eV": -3.1, "upper_mark_eV": -0.3}, "Co 3d": {"electrons_per_atom": 7.9, "centre_eV": -2.4, "lower_mark_eV": -3.0, "upper_mark_eV": -1.5}, "Ru 4d": {"electrons_per_atom": 7.3, "centre_eV": -2.98, "lower_mark_eV": -3.5, "upper_mark_eV": -1.6}, "Sn 5s": {"electrons_per_atom": 1.5, "centre_eV": -6.8, "lower_mark_eV": -7.0, "upper_mark_eV": -6.5}, "Sn 5p": {"electrons_per_atom": 3.1, "centre_eV": -1.49, "lower_mark_eV": -2.4, "upper_mark_eV": -0.8}}, "states_at_the_fermi_level_per_eV_per_atom": 0.6, "mean_states_per_eV_per_atom_in_ranges_from_the_fermi_level": {"−1.5 to 0 eV": 0.73, "−0.3 to 0 eV": 0.52, "0 to 0.3 eV": 0.73, "0 to 1.5 eV": 1.1}, "shares_at_the_fermi_level_percent": {"La 5d": 65, "La 4f": 9, "Sn 5p": 5, "Ru 4d": 5, "Co 3d": 3, "the rest": 13}, "states_at_the_fermi_level_per_eV_per_atom_of_its_element": {"La 5d": 0.65, "La 4f": 0.086, "Co 3d": 0.19, "Ru 4d": 0.27, "Sn 5s": 0.006, "Sn 5p": 0.15}}, "ground_state": {"method": "r²SCAN", "program": "our DFT code", "energy_above_hull_meV_per_atom": 68, "magnetic_order": "none"}, "notes_on_the_results": {"notes": ["Within 1.5 eV of the Fermi level the density of states, per eV and atom and averaged over about 0.1 eV, is highest (1.59) at +1.20 eV. Within 1.5 eV of the Fermi level it is lowest (0.34) at −0.55 eV."]}, "run_times": {"this_property": ["Our DFT code, r²SCAN single point with density of states (10 atoms, 7×7×7 k-mesh, 12×12×12 k-mesh for the density of states): 39 s on 16 vCPUs (AMD EPYC)."]}}